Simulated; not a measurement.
{"formula": "Na3Bi", "space_group": "Fm-3m", "property": "band gap under pressure", "method": {"name": "r²SCAN+rVV10, from cells of slightly less and more volume with the shape and atoms relaxed, at 0 K", "program": "dft", "known_error": "In our tests of r²SCAN on nine mostly stiff crystals without moments, the gap's dE/d ln V was on average 1.0 eV from the measured one and its dE/dP 7 meV per GPa, though a soft crystal's error per GPa can be many times that."}, "notes": ["The remaining notes are on the crystal's structure and ground state.", "Without spin–orbit coupling, the gap in r²SCAN+rVV10 of a compound of Pb, Bi or Po can be far wider than the real one, as it is in PbTe and Bi₂Te₃.", "With spin–orbit coupling a gap in r²SCAN+rVV10 is usually too narrow, so it needn't be nearer the real one than the gap without."], "caution": "Some of these results are doubtful; see the notes after them.", "values": {"gap_slope_with_pressure_meV_per_GPa": 141, "gap_slope_with_log_volume_eV": -3.1, "least_direct_gap_slope_with_log_volume_eV": -3.1, "hydrostatic_bulk_modulus_GPa": 22.0}, "structure": {"cell": {"a": 7.564}, "sites": [["Na", "4a", 0, 0, 0], ["Na", "8c", 0.25, 0.25, 0.25], ["Bi", "4b", 0.5, 0.5, 0.5]], "relaxed_in": "r²SCAN+rVV10", "starting_structure": "a calculated one from the Materials Cloud three-dimensional crystals database, as copied in the data set Massive Atomic Diversity"}, "ground_state": {"method": "r²SCAN+rVV10", "program": "dft", "energy_above_hull_meV_per_atom": 10, "band_gap_eV": 0.27, "band_gap_with_spin_orbit_eV": 0.0, "magnetic_order": "none"}, "notes_on_the_results": {"notes": ["With 1% less and more volume (steps of 0.01 in ln V), and the shape and atoms relaxed, the pressure changes by +0.23 and −0.22 GPa, which is a bulk modulus of 22.0 GPa.", "The r²SCAN+rVV10 gap changes by +31 meV when squeezed and by −31 meV when stretched, so dE/d ln V is −3.10 eV and dE/dP is 140.6 meV per GPa.", "The gap stays direct, so the least direct gap has nearly the same slope.", "Spin–orbit coupling closes the gap in r²SCAN+rVV10, so these values, which leave it out, may be far off.", "The remaining notes are on the crystal's structure and ground state.", "The crystal lies 10 meV per atom above another structure of this formula, a measured one (COD 1010291) in space group P6_3/mmc."]}, "run_times": {"this_property": ["r²SCAN+rVV10 relaxation in a fixed cell, 3 runs (4 atoms, 7×7×7 k-mesh, 1 step): 5 to 6 s each on 4 vCPUs (AMD EPYC), summing to 17 s.", "r²SCAN+rVV10 single point with band energies, 2 runs (4 atoms, 6×6×6 k-mesh, bands at 45 k-points): 5 s each on 4 vCPUs (AMD EPYC).", "Together these used 1.8 vCPU-minutes."]}}